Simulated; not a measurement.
{"formula": "TlAg2IrCl6", "space_group": "R-3", "property": "electric field gradients and quadrupole couplings", "method": {"name": "r²SCAN+rVV10", "program": "dft", "known_error": "These runs use's own PAW data, which differ from the ground state's."}, "notes": ["The gradients are for atoms at rest. Vzz is the tensor's principal value of largest size. A coupling is the size of eQVzz/h, for the isotope's tabulated quadrupole moment Q (Stone, IAEA, INDC(NDS)-0833, 2021).", "Spin–orbit coupling is left out, which can move the gradients at and beside Tl and Ir. In our tests it moved some heavy elements' by next to nothing, and Bi's in Bi₂Se₃ by over half.", "We haven't compared a gradient at Tl with measurement, so the known error doesn't cover it.", "The remaining notes are on the crystal's structure and ground state.", "r²SCAN+rVV10 puts Cu's and Ag's filled d levels too high, so such a compound's gap is typically 1 to 2 eV too narrow, and can close.", "With spin–orbit coupling a gap in r²SCAN+rVV10 is usually too narrow, so it needn't be nearer the real one than the gap without."], "structure": {"cell": {"a": 6.662, "c": 19.975}, "sites": [["Tl", "3a", 0, 0, 0], ["Ag", "6c", 0, 0, 0.1608], ["Ir", "3b", 0, 0, 0.5], ["Cl", "18f", -0.0231, 0.2752, 0.5682]], "relaxed_in": "r²SCAN+rVV10", "starting_structure": "a calculated one from the Alexandria database"}, "values": {"sites": {"Tl": {"Vzz_1e21_V_per_m2": -10.6, "asymmetry": 0.0}, "Ag": {"Vzz_1e21_V_per_m2": 4.25, "asymmetry": 0.0}, "Ir": {"Vzz_1e21_V_per_m2": 0.021, "asymmetry": 0.0, "Vzz_axis": "along c", "isotope": "191Ir", "quadrupole_coupling_size_MHz": 0.406, "highest_NQR_line_MHz": 0.203}, "Cl": {"Vzz_1e21_V_per_m2": 16.4, "asymmetry": 0.14, "isotope": "35Cl", "quadrupole_coupling_size_MHz": 32.5, "highest_NQR_line_MHz": 16.3}}}, "ground_state": {"method": "r²SCAN+rVV10", "program": "dft", "energy_above_hull_meV_per_atom": 37, "magnetic_order": "none"}, "notes_on_the_results": {"notes": ["By Löwdin's projections in the DFT code, Ir's d orbitals hold 7.65 electrons, and dxy + dx²−y² − (dxz + dyz)/2 − dz² is +0.01, with z along the axis of Vzz. These counts move charge from anions to cations, so they compare only between sites with like neighbours, and to about 0.03 electron. A positive imbalance makes Vzz more positive, but uneven p orbitals, which aren't counted, often outweigh it.", "The gradient at Ir is less sure than the known error says."]}, "run_times": {"this_property": ["r²SCAN+rVV10 single point with electric field gradients (10 atoms, 196 k-points): 29 s on 4 vCPUs (Intel Xeon).", "r²SCAN+rVV10 single point (10 atoms, 196 k-points): 36 s on 4 vCPUs (Intel Xeon).", "Together these used 4.3 vCPU-minutes."]}}